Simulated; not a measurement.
{"fragment": "CH3C", "formula": "C2H3", "face": "tetragonal MoSi₂(110)", "about": "Part of a network of reactions for the thermal atomic layer deposition of MoSi2 on itself. The slab was cut from the crystal at rev-vdW-DF2's lattice (a = 3.215, c = 7.867 Å), and is 6.8 Å thick, with its lowest 50% of atoms held and Mo and Si outermost. In rev-vdW-DF2 its surface energy is 8% above that of the lowest face that was tried, (112), at chemical potentials midway between those of the film's equilibria with its two neighbouring solids. In rev-vdW-DF2's tests of this slab with Cl, CO and an adatom, a finer k-mesh than the energies' moved an energy of adsorption by up to 0.005 eV (0.2%), a wider cell (where the site was the same) by 0.007 eV (0.3%), and more held layers by 0.04 eV (2.1%), where the percentages are of those energies' mean size. The film is taken to be this form of the crystal, though it may grow in another, or be amorphous.", "method": "Plane-wave PAW DFT. rev-vdW-DF2 made the structures and vibrations, from starts that learned potentials proposed, and r²SCAN+rVV10, optB88-vdW and RPBE are single points on those structures. optB88-vdW is close kin to rev-vdW-DF2, so their agreement shows little, and RPBE has no dispersion, so it binds large fragments too weakly. A star marks what is adsorbed. Each fragment is alone in its cell on a clean face, where a film that grows is crowded and rough. Energies are electronic, with no zero-point energy unless they say so. The slab is Mo28Si56, with its lowest 42 atoms held, in a cell of 1.25 nm² by 22.5 Å, with a dipole correction. Its k-mesh is 2×2 shifted for structures and 3×3 for energies, which are extrapolated from a Gaussian smearing of 0.2 eV. Each energy had a search for lower electronic states. rev-vdW-DF2's also tested for a magnet, and the other methods have spin only where it found one. Free molecules and solids were relaxed in rev-vdW-DF2 too, in cells and meshes of their own, and each method has one cutoff for them and the slab. Atoms count as bonded within 1.22 times the sum of their covalent radii plus 0.1 Å, and hollows of different stacking aren't told apart. Wavenumbers are with the slab held still, so by the reduced mass the stretch of a bond to one of its atoms is too low, by up to about half where that atom is much the lighter.", "search": "The learned potential PET-MAD relaxed 40 starts, which were made by docking it at random sites. It then tried 16 changes to the lowest. Another learned potential relaxed 96 more starts. DFT relaxed 3 of the proposed structures.", "known_errors": ["Against 9 binding energies of H, O and small molecules on Ru, Rh and Ir, derived from measurements, the mean absolute error was 0.33 eV (29% of the mean size) in rev-vdW-DF2, 0.49 (43%) in r²SCAN+rVV10, 0.33 (29%) in optB88-vdW and 0.29 (25%) in RPBE. In rev-vdW-DF2, all of them were too strong. RPBE's error is mostly that of NH₃ and two alkanes, which it binds too weakly or not at all. In rev-vdW-DF2, 7 differences between them of over 0.2 eV (0.61 on average) were 25% off, and 100% had the right sign. So rev-vdW-DF2 missed our pass mark (0.2 eV and 25%, with differences under 50% off and 85% right in sign). Trends between faces are barely tested. No measured case had a halogen, a precursor or a large ligand, or was on Mo or a compound.", "A random 75 early fragments were searched again, about three times as hard and from another seed. In rev-vdW-DF2 that found a state over 0.1 eV lower (3% of a mean formation energy) in 6 of them, by at most 0.8 eV. The larger ones among them had had about 50 to 65 starts on PET-MAD, where later ones have 112."], "first_starts_that_became_something_else_on_PET-MAD": {"CH2CH*": 1, "C2H2* + H*": 1}, "formation_energy_eV": {"reaction": "2 CH4(g) → CH3C* + 2.5 H2(g)", "rev-vdW-DF2": 0.94, "r²SCAN+rVV10": 1.08, "optB88-vdW": 0.93, "RPBE": 1.59, "range": "0.66 eV, 58% of their mean size (0.15 eV without RPBE)", "signs": "agree"}, "in_rev-vdW-DF2": {"bonded": "C to 2 Mo and 2 Si", "bonds_to_the_slab_Å": {"C1–Si(s)": [1.86, 1.86], "C1–Mo(s)": [2.57, 2.6]}, "own_bonds_Å": {"C1–C2": 1.51, "C2–H3": 1.1, "C2–H4": 1.1, "C2–H5": 1.1}, "bader_charge_e": -1.62, "bader_charges_e": {"C1": -1.67, "C2": 0.04, "H3": 0.0, "H4": 0.0, "H5": 0.01}, "work_function_eV": {"clean": 4.45, "with_it": 4.33}, "d_band_centre_of_the_bonded_atoms_when_clean_eV": -0.11, "largest_move_of_a_slab_atom_Å": 0.14, "wavenumbers_cm-1": "44 93 158 305 410 603 988 1021 1105 1350 1419 1423 2904 2959 2968", "structure_Å": "C1 0.00 0.00 1.19; C2 0.00 0.02 2.71; H3 -0.64 0.82 3.10; H4 1.02 0.19 3.10; H5 -0.36 -0.93 3.13; Si(s) 1.38 -0.29 -0.01; Si(s) -1.39 0.24 -0.01; Mo(s) -0.43 -2.23 -0.08; Mo(s) 0.43 2.19 -0.08"}, "run_times": ["a search for a fragment's poses with the learned potential PET-MAD (89 atoms): 132 s on 16 vCPUs (Intel Xeon).", "relaxations with a learned potential, and not DFT (89 atoms): 10 s on one shared H100.", "rev-vdW-DF2 relaxation of a slab, 4 runs (84 to 89 atoms): 23 to 238 s each on 16 vCPUs (AMD EPYC).", "rev-vdW-DF2 single point on a slab, with a search for lower electronic states, 3 runs (84 to 89 atoms): 35 to 998 s each on 16 vCPUs (AMD EPYC, Intel Xeon).", "r²SCAN+rVV10 single point on a slab, with a search for lower electronic states, 2 runs (84 to 89 atoms): 131 to 251 s each on 16 vCPUs (Intel Xeon).", "optB88-vdW single point on a slab, with a search for lower electronic states, 2 runs (84 to 89 atoms): 63 to 70 s each on 16 vCPUs (AMD EPYC, Intel Xeon).", "RPBE single point on a slab, with a search for lower electronic states, 2 runs (84 to 89 atoms): 93 to 101 s each on 16 vCPUs (Intel Xeon).", "rev-vdW-DF2 force constants of an adsorbate by finite differences in the DFT code (89 atoms): 328 s on 16 vCPUs (AMD EPYC)."]}